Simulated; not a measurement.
{"material": "amorphous SiO₂/largely crystalline HfO₂ with an oxide layer of 75% Zr and 25% Ga", "family": "dipole layers between amorphous silica and largely crystalline hafnia", "design": {"dopant": "Ga", "codopant": "Zr", "share": 75}, "added_cations_1e14_per_cm2": {"Ga": 1.81, "Zr": 5.44}, "method": "Learned potentials made this structure. NEP89 quenched the two films, and PET-MAD relaxed them, and then, with every mass set to 25 u, melted the middle of the stack at 5000 K, held it at 3200 K for 4.5 ps, cooled it to 1400 K in 9 ps and then to 100 K, and relaxed it. r²SCAN at 500 eV (PAW, Γ point, dipole correction) then relaxed it for up to 12 steps, towards 0.12 eV/Å. Atoms tagged 0 stayed where the potentials put them, and those tagged 2 moved as one body. The undoped stacks' and crystalline oxides' values were calculated beforehand in the DFT code, with the same PAW files. A threshold shift is the vacuum step of a blank, which is the same stack with a layer of HfO₂, less this stack's.", "check_against_measurements": "This method missed its check: for six elements, differences between mean shifts were 0.32 V off, where 0.25 was allowed and predicting no change gives 0.44. That supports a large change's direction, and not its size. The other quantities are unchecked. No measured shift was compared for Ga. No measured shift was compared for Zr.", "limits": "There is no silicon channel, gate metal or fixed charge, and the layer was put at the interface by hand. The potentials have no explicit long-range electrostatics. PET-MAD's energies favour large dipoles more than r²SCAN's do, so it probably exaggerates differences between layers. The slab's free faces can set its gap. The melt's height is fixed by an assumed volume for each oxide, which the added thickness mostly repeats.", "note": "This is one small glass. Its step scatters from glass to glass by 0.6 to 1.2 V, depending on the layer, so only the mean of many is a prediction. A state's shares are as the DFT code divides it among the atoms, and another division would give other shares.", "zero_of_the_shifts": "The blank only adds HfO₂ to HfO₂, which should shift nothing, yet its vacuum step lies 0.26 ± 0.05 V from that of the stack with no layer, for an unknown cause. So the zero of these shifts is unsure by about that much, and those from the blank were mostly more negative than the measured ones. This layer's mean shift is negative from the blank and positive from the stack with no layer, so the calculation doesn't show which way it moves a threshold.", "threshold_shift_of_all_cells_V": {"mean": -0.152, "standard_error": 0.068, "cells": 128, "mean_from_the_stack_with_no_layer": 0.113}, "r2SCAN": {"vacuum_step_hafnia_less_silica_eV": -0.49, "slab_gap_eV": 2.738, "highest_filled_state_shares": {"O": 0.95, "Si": 0.0, "Hf": 0.05, "Zr": 0.0, "Ga": 0.0}, "lowest_empty_state_shares": {"O": 0.27, "Si": 0.02, "Hf": 0.0, "Zr": 0.7, "Ga": 0.01}, "threshold_shift_V": -1.08, "largest_force_left_eV_per_angstrom": 0.111, "dopants": {"Ga": {"effective_coordination_number": 3.84, "oxygen_bond_angstrom": 1.82, "share_of_its_oxygens_on_Si": 0.5, "share_of_its_oxygens_on_Hf": 0.38}, "Zr": {"effective_coordination_number": 4.46, "oxygen_bond_angstrom": 2.04, "share_of_its_oxygens_on_Si": 0.48, "share_of_its_oxygens_on_Hf": 0.4}}, "Si_O_Si_bridges": 40, "oxygens_on_one_Si": 16, "O_O_bonds": 0}, "structure_from_the_learned_potentials": {"cell_angstrom": [10.5, 10.5, 29.0], "elements": "O Si Si O O Si Si O O Si O O O O O O Si Si O O O O O Si O O O O O Si O O Si Si Si O O O O O Si O Si O O Si O Si O O O O O O Si Si Si O Si O Si O O O O O Si Si Si O O O O O O O Hf O O Hf Hf O Hf O Hf O O Hf O O O Hf O O Hf O Hf O O Hf O O O O Hf O O O Hf Hf O O O Hf O Hf O Hf O O O Hf O Hf O Hf O O O Hf O O Hf O O Hf O Hf O O O Hf O O O Zr Zr O O Zr O Ga O O O O Zr O Zr O O O O O Zr Ga O", "tags": "01110110100100100000110011110000010110001101001101000110001101001101100012212112121121211212222111121122221221122221211121122112121112212211212211111111111111111111111", "positions_angstrom": [[3.617, 1.126, 7.342], [8.126, 8.261, 12.313], [5.413, 2.026, 11.41], [6.701, 2.109, 12.481], [2.63, 7.328, 5.515], [7.002, 5.761, 11.584], [1.479, 1.4, 10.737], [6.095, 4.151, 5.752], [8.77, 0.954, 13.952], [1.507, 3.139, 6.138], [9.418, 0.23, 5.969], [1.971, 8.052, 10.026], [2.141, 4.634, 5.899], [0.182, 6.115, 5.961], [6.023, 2.727, 10.091], [10.441, 2.784, 5.806], [6.279, 2.517, 5.942], [1.749, 6.162, 6.291], [7.219, 9.412, 6.821], [8.988, 1.961, 7.892], [1.633, 0.213, 11.792], [8.33, 2.386, 16.165], [2.459, 2.173, 5.241], [8.832, 9.543, 6.922], [4.194, 2.853, 12.064], [4.69, 8.393, 11.029], [8.755, 7.941, 10.806], [4.136, 7.639, 17.974], [9.32, 8.074, 6.526], [2.61, 7.685, 8.611], [4.846, 8.746, 6.282], [6.202, 2.205, 7.541], [6.778, 5.261, 6.743], [1.703, 7.022, 11.283], [9.443, 6.507, 6.897], [8.706, 1.22, 10.54], [5.086, 0.463, 11.296], [1.699, 2.822, 7.733], [9.465, 6.393, 8.529], [7.808, 2.2, 5.491], [7.941, 0.876, 15.401], [9.13, 8.662, 13.501], [3.26, 8.761, 6.058], [0.274, 6.32, 10.91], [5.09, 1.649, 5.226], [9.194, 1.832, 6.267], [2.844, 1.773, 9.903], [5.322, 9.511, 12.016], [9.324, 9.931, 8.42], [8.386, 5.332, 10.796], [3.969, 6.852, 8.924], [2.619, 8.9, 7.536], [6.53, 4.688, 8.242], [3.73, 9.748, 16.328], [8.911, 3.787, 15.384], [3.077, 2.262, 8.369], [6.088, 8.315, 7.188], [6.265, 6.781, 6.698], [9.361, 6.528, 10.174], [1.852, 7.91, 12.589], [3.602, 1.123, 5.711], [2.284, 5.908, 16.374], [8.343, 5.433, 6.398], [1.749, 6.509, 7.899], [6.031, 6.25, 10.41], [2.641, 5.661, 11.405], [5.746, 3.326, 8.619], [9.439, 0.92, 9.089], [5.16, 7.436, 9.836], [5.972, 8.356, 8.821], [3.092, 10.142, 5.208], [4.138, 3.494, 8.469], [1.665, 0.931, 18.103], [0.35, 7.878, 21.768], [0.398, 9.629, 23.723], [3.064, 0.974, 14.257], [1.764, 9.628, 22.248], [4.125, 6.151, 19.978], [9.548, 9.929, 19.106], [7.013, 2.621, 22.267], [7.887, 6.088, 17.753], [5.602, 0.876, 21.778], [7.893, 2.784, 18.398], [4.351, 9.634, 19.734], [9.605, 4.372, 23.359], [1.837, 8.067, 17.714], [8.457, 9.625, 23.788], [0.254, 4.27, 19.694], [9.109, 4.928, 18.761], [8.124, 4.371, 21.98], [5.327, 3.368, 15.049], [7.013, 6.122, 22.266], [3.2, 9.626, 23.783], [8.459, 6.125, 23.788], [1.764, 2.627, 22.246], [6.824, 9.603, 20.004], [5.431, 7.815, 19.64], [4.03, 4.64, 17.947], [4.317, 2.712, 19.806], [7.016, 9.623, 22.262], [1.71, 9.788, 20.098], [9.639, 2.431, 19.236], [5.643, 2.621, 23.739], [5.598, 4.371, 21.78], [1.763, 6.128, 22.248], [2.879, 7.878, 21.964], [6.144, 4.672, 12.346], [8.128, 7.873, 21.975], [9.603, 7.874, 23.358], [5.346, 4.518, 19.668], [6.782, 7.816, 18.09], [5.599, 7.867, 21.78], [8.458, 2.621, 23.792], [9.605, 0.874, 23.357], [5.644, 6.12, 23.739], [2.853, 9.729, 18.389], [0.348, 4.376, 21.767], [5.528, 0.857, 19.625], [6.627, 4.348, 18.033], [9.052, 7.689, 17.05], [0.4, 2.627, 23.724], [2.856, 2.654, 18.39], [6.836, 2.662, 20.095], [4.346, 4.375, 23.36], [5.643, 9.624, 23.729], [2.58, 6.199, 18.551], [1.343, 6.001, 20.09], [2.882, 0.875, 21.962], [2.507, 4.491, 14.191], [4.346, 7.874, 23.36], [6.739, 6.116, 20.029], [4.407, 9.359, 13.333], [0.367, 0.747, 19.678], [2.878, 4.38, 21.964], [0.399, 6.125, 23.725], [8.008, 9.472, 18.105], [0.352, 0.881, 21.766], [4.348, 0.874, 23.359], [10.468, 6.475, 14.731], [1.535, 2.601, 20.137], [8.13, 0.874, 21.972], [3.982, 4.644, 15.873], [3.201, 2.626, 23.775], [3.201, 6.128, 23.78], [4.264, 1.018, 17.984], [3.282, 7.829, 16.041], [2.413, 9.758, 13.367], [6.353, 0.817, 15.246], [8.358, 3.62, 13.819], [2.576, 3.932, 12.295], [8.616, 10.142, 16.196], [1.042, 5.142, 15.226], [1.004, 2.726, 11.638], [10.497, 3.69, 15.437], [0.48, 1.07, 9.525], [7.367, 6.877, 12.698], [8.702, 2.003, 12.357], [4.62, 6.474, 15.42], [10.035, 8.245, 15.266], [7.072, 0.921, 18.156], [1.539, 4.289, 18.203], [1.477, 8.904, 15.033], [6.939, 9.384, 12.186], [8.198, 5.055, 16.037], [4.324, 1.154, 15.714], [6.45, 3.62, 13.722], [3.193, 2.749, 16.377]]}, "structure_after_r2SCAN": {"cell_angstrom": [10.5, 10.5, 29.0], "elements": "O Si Si O O Si Si O O Si O O O O O O Si Si O O O O O Si O O O O O Si O O Si Si Si O O O O O Si O Si O O Si O Si O O O O O O Si Si Si O Si O Si O O O O O Si Si Si O O O O O O O Hf O O Hf Hf O Hf O Hf O O Hf O O O Hf O O Hf O Hf O O Hf O O O O Hf O O O Hf Hf O O O Hf O Hf O Hf O O O Hf O Hf O Hf O O O Hf O O Hf O O Hf O Hf O O O Hf O O O Zr Zr O O Zr O Ga O O O O Zr O Zr O O O O O Zr Ga O", "tags": "01110110100100100000110011110000010110001101001101000110001101001101100012212112121121211212222111121122221221122221211121122112121112212211212211111111111111111111111", "positions_angstrom": [[3.617, 1.126, 7.342], [8.225, 8.231, 12.278], [5.594, 1.985, 11.409], [6.935, 2.115, 12.374], [2.63, 7.328, 5.515], [7.049, 5.753, 11.567], [1.448, 1.292, 10.677], [6.095, 4.151, 5.752], [9.021, 0.96, 13.781], [1.507, 3.139, 6.138], [9.418, 0.23, 5.969], [1.964, 7.999, 10.03], [2.141, 4.634, 5.899], [0.182, 6.115, 5.961], [6.082, 2.682, 10.044], [10.441, 2.784, 5.806], [6.279, 2.517, 5.942], [1.749, 6.162, 6.291], [7.219, 9.412, 6.821], [8.988, 1.961, 7.892], [1.661, 0.07, 11.662], [8.538, 2.338, 15.965], [2.459, 2.173, 5.241], [8.832, 9.543, 6.922], [4.351, 2.816, 12.029], [4.719, 8.402, 11.02], [8.825, 7.918, 10.763], [4.365, 7.606, 17.731], [9.32, 8.074, 6.526], [2.61, 7.685, 8.611], [4.846, 8.746, 6.282], [6.202, 2.205, 7.541], [6.778, 5.261, 6.743], [1.773, 6.905, 11.26], [9.443, 6.507, 6.897], [8.777, 1.217, 10.495], [5.186, 0.434, 11.339], [1.699, 2.822, 7.733], [9.465, 6.393, 8.529], [7.808, 2.2, 5.491], [8.163, 0.823, 15.203], [9.278, 8.63, 13.415], [3.26, 8.761, 6.058], [0.307, 6.254, 10.922], [5.09, 1.649, 5.226], [9.194, 1.832, 6.267], [2.808, 1.853, 9.936], [5.423, 9.466, 12.025], [9.324, 9.931, 8.42], [8.418, 5.302, 10.765], [3.969, 6.852, 8.924], [2.619, 8.9, 7.536], [6.53, 4.688, 8.242], [3.915, 9.694, 16.064], [9.122, 3.757, 15.222], [3.077, 2.262, 8.369], [6.088, 8.315, 7.188], [6.265, 6.781, 6.698], [9.403, 6.493, 10.17], [2.056, 7.747, 12.571], [3.602, 1.123, 5.711], [2.531, 5.844, 16.132], [8.343, 5.433, 6.398], [1.749, 6.509, 7.899], [6.068, 6.262, 10.402], [2.66, 5.496, 11.258], [5.746, 3.326, 8.619], [9.464, 0.91, 9.056], [5.17, 7.428, 9.836], [5.972, 8.356, 8.821], [3.092, 10.142, 5.208], [4.138, 3.494, 8.469], [1.925, 0.838, 17.847], [0.649, 7.788, 21.514], [0.698, 9.539, 23.468], [3.216, 0.951, 14.012], [2.064, 9.537, 21.994], [4.403, 6.081, 19.719], [9.812, 9.866, 18.88], [7.312, 2.53, 22.012], [8.097, 6.017, 17.652], [5.901, 0.785, 21.524], [8.184, 2.73, 18.184], [4.634, 9.57, 19.477], [9.904, 4.282, 23.104], [2.078, 7.977, 17.46], [8.756, 9.535, 23.534], [0.53, 4.163, 19.448], [9.348, 4.781, 18.56], [8.424, 4.28, 21.725], [5.555, 3.244, 14.926], [7.312, 6.032, 22.012], [3.499, 9.535, 23.528], [8.758, 6.035, 23.534], [2.063, 2.536, 21.991], [7.105, 9.517, 19.765], [5.676, 7.758, 19.399], [4.269, 4.551, 17.709], [4.592, 2.624, 19.55], [7.316, 9.532, 22.007], [1.992, 9.695, 19.841], [9.929, 2.33, 19.006], [5.942, 2.531, 23.484], [5.897, 4.28, 21.526], [2.062, 6.037, 21.993], [3.178, 7.788, 21.71], [6.189, 4.68, 12.336], [8.427, 7.782, 21.72], [9.902, 7.784, 23.104], [5.6, 4.428, 19.429], [6.978, 7.766, 17.837], [5.898, 7.776, 21.525], [8.757, 2.53, 23.537], [9.905, 0.784, 23.102], [5.943, 6.029, 23.484], [3.116, 9.639, 18.143], [0.647, 4.286, 21.512], [5.808, 0.794, 19.365], [6.865, 4.255, 17.81], [9.291, 7.631, 16.949], [0.7, 2.537, 23.469], [3.108, 2.563, 18.141], [7.116, 2.582, 19.857], [4.646, 4.285, 23.106], [5.942, 9.533, 23.475], [2.829, 6.126, 18.303], [1.619, 5.903, 19.837], [3.181, 0.785, 21.708], [2.679, 4.393, 13.98], [4.646, 7.784, 23.106], [7.04, 6.039, 19.736], [4.533, 9.245, 13.355], [0.648, 0.659, 19.433], [3.177, 4.289, 21.71], [0.698, 6.035, 23.47], [8.261, 9.397, 17.904], [0.652, 0.79, 21.512], [4.647, 0.784, 23.104], [10.668, 6.426, 14.6], [1.833, 2.518, 19.879], [8.429, 0.783, 21.717], [4.198, 4.55, 15.652], [3.5, 2.536, 23.52], [3.5, 6.038, 23.525], [4.536, 0.948, 17.715], [3.545, 7.754, 15.79], [2.522, 9.705, 13.268], [6.579, 0.726, 15.027], [8.566, 3.649, 13.661], [2.652, 3.757, 12.138], [8.848, 10.088, 15.993], [1.246, 5.083, 15.048], [0.839, 2.546, 11.637], [10.706, 3.622, 15.242], [0.533, 1.004, 9.4], [7.465, 6.853, 12.676], [9.057, 2.085, 12.246], [4.864, 6.374, 15.211], [10.21, 8.192, 15.16], [7.345, 0.856, 17.932], [1.778, 4.205, 17.932], [1.612, 8.908, 14.898], [7.033, 9.336, 12.149], [8.438, 5.018, 15.902], [4.531, 1.086, 15.468], [6.664, 3.554, 13.6], [3.377, 2.662, 16.126]]}, "run_times": ["melt and quench of 2 cells with the learned potential PET-MAD, 64 runs (167 atoms): 3,161 to 8,061 s each on 4 vCPUs (AMD EPYC).", "r²SCAN relaxation, 128 runs (167 atoms): 102 to 1,540 s each on 16 vCPUs (AMD EPYC, Intel Xeon).", "HSE06 single point, 4 runs (167 atoms): 429 to 644 s each on 16 vCPUs (AMD EPYC)."]}